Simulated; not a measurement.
{"formula": "Mn2CrSe6", "space_group": "C2/m", "property": "lattice thermal conductivity", "of": {"temperature_K": 600}, "method": {"name": "the phonons' Boltzmann equation with three-phonon, four-phonon and isotope scattering but none by electrons or spins, and wave-like tunnelling between branches, on forces from r²SCAN+rVV10", "program": "The DFT code, phono3py 4.13 and FourPhonon 1.3, with our own scripts for the force constants", "known_error": "In our test on six metals, against the lattice's part in published calculations that have the electrons' scattering, three came within 15% and three were about 2 to 4 times too high, and four carbides and nitrides that we checked for their high values were 4 to 9 times too high."}, "notes": ["The crystal is taken as perfectly ordered, and any mixing of its elements on one kind of site, as in a solid solution, would usually lower the conductivity, and greatly if their masses differ widely.", "The conductivity is a mean over directions, for the perfect lattice as it is at 0 K, whether or not that survives to this temperature.", "The force constants were fitted to the forces in 158 randomly displaced supercells, without the long-range forces of Born charges, which need a gap.", "Across weak bonds the value is the least sure: in three layered crystals, other random supercells moved it by 11 to 24%, and the ratio of the best direction to the worst by up to 37%.", "The forces are those of the ferromagnetic state that was calculated, at 0 K. Heat that the spins carry is left out, and so is their scattering of phonons. That scattering would lower the lattice's part, above all where the spins are disordered.", "The strongest bonds set the cubic forces' share, which says little of a loosely held atom.", "The carriers' medians are weighted by the heat that each mode carries, and that of the free path needn't be the product of the other two. These medians follow whichever modes still carry the heat, so more scattering can raise them.", "The carriers' speed along a direction is only its part that way, and the figures that name no direction are of the mean.", "Branches are counted from the lowest at each wavevector.", "The phonons' mesh has 918 wavevectors, and a listed mode's share of the heat is that of all its equivalent wavevectors together. The modes nearest Γ also stand for the longer waves that the mesh misses, so their shares, and those of the lowest frequencies, depend on the mesh.", "Tunnelling between branches is in the conductivity, and is left out of the shares of the heat and of the medians.", "An element's sites are numbered in the order in which the structure lists them.", "The heat capacity and the diffusivity too are the vibrations' alone.", "The supercells' electrons are smeared by 0.2 eV, which weakens any anomaly that comes from the Fermi surface.", "Wavevectors q are in the reciprocal axes of the conventional cell.", "The remaining notes are on the crystal's structure and ground state.", "Without a U, r²SCAN+rVV10 can turn an insulating sulfide or selenide with moments into a metal, as r²SCAN did GaV₄S₈ in our tests, though most such metals had no gap in HSE06 either.", "r²SCAN+rVV10 can give a metal moments that are too large, or that the real one lacks, and can choose the wrong order."], "caution": "Some of these results are doubtful; see the notes after them.", "structure": {"cell": {"a": 15.509, "b": 3.52, "c": 7.261, "beta": 104.95}, "sites": [["Mn", "4i", 0.3341, 0, 0.6675], ["Cr", "2a", 0, 0, 0], ["Se", "4i", 0.1669, 0, 0.0946], ["Se", "4i", 0.168, 0, 0.5726], ["Se", "4i", 0.4981, 0, 0.7542]], "relaxed_in": "r²SCAN+rVV10", "starting_structure": "a calculated one from the Alexandria database"}, "values": {"conductivity_W_per_m_K": 5.9, "conductivity_by_axis_W_per_m_K": {"a": 3.9, "b": 8.4, "c": 3.3}, "principal_conductivities_W_per_m_K": [0.87, 8.3, 8.4], "isotopically_pure_conductivity_W_per_m_K": 5.9, "conductivity_in_100_nm_grains_W_per_m_K": 4.3, "conductivity_by_axis_within_one_100_nm_grain_W_per_m_K": {"a": 2.8, "b": 6.5, "c": 2.4}, "frequency_below_which_heat_is_carried_in_100_nm_grains_cm-1": {"50%": 62, "90%": 108}, "percent_of_heat_by_the_lowest_three_branches_in_100_nm_grains": 55, "lattice_thermal_diffusivity_mm2_per_s": 3.0, "isochoric_heat_capacity_MJ_per_m3_K": 1.92, "heat_carriers": {"median_free_path_nm": 26, "median_speed_km_per_s": 2.2, "median_lifetime_ps": 9.9, "percent_of_heat_capacity_that_carries_half_the_heat": 3.4}, "heat_carriers_along_the_best_direction": {"median_speed_km_per_s": 1.9, "median_lifetime_ps": 9.1, "percent_of_heat_capacity_that_carries_half_the_heat": 2.4}, "heat_carriers_along_the_worst_direction": {"median_speed_km_per_s": 1.3, "median_lifetime_ps": 17, "percent_of_heat_capacity_that_carries_half_the_heat": 0.29}, "frequency_below_which_heat_is_carried_cm-1": {"50%": 55, "90%": 101}, "percent_of_heat_by_frequency_cm-1": {"0 to 20": 11, "20 to 40": 23, "40 to 60": 24, "60 to 80": 20, "80 to 100": 12, "100 to 120": 6, "120 to 140": 2, "over 140": 3}, "percent_of_heat_by_branch": {"1": 18, "2": 22, "3": 22, "4": 11, "5": 9, "6": 6, "7 to 27": 12}, "modes_that_carry_the_most_heat": [{"branch": 3, "at": "q = (0, 0, 1/9)", "equivalent_wavevectors": 2, "frequency_cm-1": 17, "speed_km_per_s": 3.9, "lifetime_ps": 87, "percent_of_heat": 1.9}, {"branch": 3, "at": "q = (0, 1/17, 1/9)", "equivalent_wavevectors": 4, "frequency_cm-1": 28, "speed_km_per_s": 3.9, "lifetime_ps": 35, "percent_of_heat": 1.5}, {"branch": 3, "at": "q = (1/3, 1/17, 0)", "equivalent_wavevectors": 4, "frequency_cm-1": 34, "speed_km_per_s": 3.9, "lifetime_ps": 31, "percent_of_heat": 1.5}, {"branch": 2, "at": "q = (1/3, 0, −1/9)", "equivalent_wavevectors": 2, "frequency_cm-1": 10, "speed_km_per_s": 2.9, "lifetime_ps": 80, "percent_of_heat": 1.3}, {"branch": 3, "at": "q = (1/3, 0, 0)", "equivalent_wavevectors": 2, "frequency_cm-1": 26, "speed_km_per_s": 3.9, "lifetime_ps": 39, "percent_of_heat": 1.2}, {"branch": 3, "at": "q = (1/3, 1/17, −1/9)", "equivalent_wavevectors": 4, "frequency_cm-1": 28, "speed_km_per_s": 3.3, "lifetime_ps": 27, "percent_of_heat": 0.9}, {"branch": 3, "at": "q = (0, 1/17, 0)", "equivalent_wavevectors": 2, "frequency_cm-1": 23, "speed_km_per_s": 4.1, "lifetime_ps": 32, "percent_of_heat": 0.8}, {"branch": 2, "at": "q = (0, 0, 1/9)", "equivalent_wavevectors": 2, "frequency_cm-1": 11, "speed_km_per_s": 2.4, "lifetime_ps": 97, "percent_of_heat": 0.8}], "heat_capacity_weighted_anharmonic_linewidth_percent_of_frequency": 1.6, "cubic_forces_at_classical_thermal_displacements_percent_of_harmonic": 28, "four_phonon_percent_of_heat_carrying_phonons_scattering": 11, "tunnelling_percent_of_conductivity": 2}, "ground_state": {"method": "r²SCAN+rVV10", "program": "dft", "energy_above_hull_meV_per_atom": 7, "magnetic_order": "ferromagnetic"}, "notes_on_the_results": {"notes": ["Its phonons live so long that scattering by electrons, which is left out, may well dominate. So the conductivity may be several times too high, and fall too fast with temperature.", "The direction of the lowest principal value lies 35° from c.", "In r²SCAN+rVV10 the crystal has no gap, or one of under 0.1 eV. Heat that electrons carry, which is most of a good metal's, is left out, and so is their scattering of phonons. In our test, InAs, InSb and black phosphorus, whose calculated gaps are under 0.1 eV, came within 13% of their measured conductivities. Cu, TiC and θ-TaN came within 15% of the lattice's part in published calculations that have that scattering, but W was 4 times as high. Al was about 2 to 3.5 times as high as published even without it. TiN, HfN, TaC and NbC, which were checked for their high values, were 4 to 9 times as high as published lattice parts.", "The conductivity would be 17% higher without four-phonon scattering, and 13% lower in the relaxation-time approximation.", "Our own correction for the longest sound waves, which phono3py's mesh samples poorly, gives 7% of the conductivity.", "The grains' walls are taken to scatter every phonon. The conductivity in grains includes 0.14 W/(m K) of tunnelling, which was calculated again with the walls' scattering added to the modes' widths. The values by axis within one grain include tunnelling.", "By the fitted force constants, the lowest optical mode at Γ is 72 cm⁻¹, with 75% of its kinetic energy on Se (40% on Se3 and 19% on Se2) and 17% on Cr; and the lowest mode of the waves that double the cell, at q = (1, 0, 1/2), is 15 cm⁻¹, with 75% of its kinetic energy on Se (27% on Se1 and 25% on Se2) and 17% on Mn. Under 40 cm⁻¹ the fit can be off by tens of cm⁻¹, and can hide a weak instability. A mode can be low because its atoms are heavy, so these shares needn't show which atom is held most loosely.", "A separate calculation of its harmonic spectrum, by frozen waves, found no imaginary mode at its own wavevectors."]}, "run_times": {"this_property": ["Drawing of randomly displaced supercells: 1 s on 4 vCPUs (AMD EPYC).", "r²SCAN+rVV10 single point, 162 runs (spin-polarised): from 27 s (27 atoms, 3×3×3 k-mesh) to 3.1 min (45 atoms, 48 k-points) on 16 vCPUs (AMD EPYC), summing to 2.7 h.", "phono3py and FourPhonon, phonon Boltzmann transport with three-phonon scattering and randomly sampled four-phonon processes, after a fit of force constants to given forces (9 atoms, 918 three-phonon q-points): 4.8 min on 16 vCPUs (AMD EPYC).", "Together these used 44 vCPU-hours."]}}